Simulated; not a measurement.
{"formula": "Bi2Te3", "space_group": "R-3m", "property": "a dopant's or impurity's charge states, levels and formation energy", "of": {"defect": "Si on Te's site", "site": ["Te", "6c", 0, 0, 0.2137]}, "series": ["Guests on Te's site in Bi2Te3 (R-3m)", "Si on Te's site in different crystals"], "results": {"r²SCAN+rVV10": {"method": {"name": "r²SCAN+rVV10 supercell at one k-point, searched from several starting structures in PBEsol, corrected for its size, and set against HSE06's band edges, with the energies of the states that are stable or nearly so from a larger supercell of 95 atoms at four k-points", "program": "VASP 6.6.1 for the supercells and the alignment of the band edges, and our DFT code for the host's permittivities, gap in HSE06 and competing phases, with our own scripts for the search, the relaxations and the size correction", "known_error": "As it's run here, against 16 measured levels of s and p elements on a site (12 in Si or Ge), this method was 0.09 eV off on average, or 7% of the gap (34% at worst), where guessing mid-gap is 31% off. That passed our mark. It gave no value for 2 more. For impurities of all sorts it missed our pass mark in Ge, since it lacked over a fifth of the levels and it often mistook the change from one guest to another: 29 levels were 24% of the gap off on average, and mostly too high. The tests of the method as it's run here weren't blind: the calculation, and our rules for which values count, were refined after results on those cases had been seen, though nothing was fitted to them. Formation energies were checked only for 8 interstitial 3d metals in Si, and were 0.43 eV (16%) from measured ones on average, and mostly too low.", "formation_energies": "They are VASP's, all lowered by 0.01 eV, which is our DFT code's difference from it on single points at a charge of −2, each with its own elements. That is because VASP's PAW files here are lighter."}, "values": {"host_band_gap_in_HSE06_eV": 0.84, "stable_charges": [4, 0, -2], "further_charges_may_be_stable": true, "transition_levels": [{"charges": "+4/0", "above_valence_band_eV": 0.27, "below_conduction_band_eV": 0.57}, {"charges": "0/-2", "above_valence_band_eV": 0.37, "below_conduction_band_eV": 0.47}], "formation_energy_with_fermi_level_at_valence_band_top_eV": {"+4": 1.03, "+3": 1.45, "+2": 1.88, "+1": 2.33, "0": 2.12, "-1": 2.61, "-2": 2.86}, "formation_energy_with_fermi_level_in_mid_gap_eV": 2.02, "growth_for_these_energies": {"favours_the_defect": "most", "chemical_potentials_from_elements_at_0_K_eV": {"Si": 0.0, "Te": -0.45}, "in_equilibrium_with": ["elemental Si", "solid Bi₈Te₇ from the Materials Project"]}}, "bader_charges": {"method": "Bader's partition of r²SCAN+rVV10's density in our DFT code, on VASP's structures and spins, in units of e. They are usually much smaller than formal charges.", "by_the_cell's_charge": {"+4": {"guest": 0.46, "atom_that_it_replaces": -0.42, "nearest_neighbours": [{"element": "Te", "count": 3, "mean_charge": -0.41, "in_the_perfect_crystal": -0.42}]}, "0": {"guest": -0.04, "atom_that_it_replaces": -0.42, "nearest_neighbours": [{"element": "Bi", "count": 3, "mean_charge": 0.57, "in_the_perfect_crystal": 0.74}, {"element": "Te", "count": 1, "mean_charge": -0.41, "in_the_perfect_crystal": -0.42}]}, "−2": {"guest": -0.18, "atom_that_it_replaces": -0.42, "nearest_neighbours": [{"element": "Bi", "count": 3, "mean_charge": 0.46, "in_the_perfect_crystal": 0.74}]}}}, "second_code": {"method": "Our DFT code repeated the stable states in r²SCAN+rVV10 as single points on VASP's structures and spins, with its own PAW files and its own energies of the elements. It then searched each for a lower electronic state, with the spin free and the atoms held. The structures, the band edges, any change in a larger supercell and any hydrogen-like estimate are taken from the first calculation, so those aren't checked.", "levels_above_valence_band": {"(+4/0)": {"VASP_eV": 0.27, "dft_eV": 0.28, "difference_as_percent_of_the_gap": 0.7}, "(0/−2)": {"VASP_eV": 0.37, "dft_eV": 0.39, "difference_as_percent_of_the_gap": 1.5}}, "formation_energy_from_the_elements_in_mid_gap": {"VASP_eV": 2.47, "dft_eV": 2.46, "difference_as_percent": -0.4}, "search_by_charge": {"+4": "It found no state more than 0.05 eV lower.", "0": "It found no state more than 0.05 eV lower.", "−2": "It found no state more than 0.05 eV lower."}}}, "HSE06": {"method": {"name": "HSE06 supercell at one k-point, with the atoms relaxed from where r²SCAN+rVV10 left them after a search in PBEsol, and corrected for its size, with r²SCAN+rVV10's changes of energy in a larger supercell of 95 atoms at four k-points", "program": "Our DFT code, after the semilocal runs in VASP 6.6.1, with our own scripts for the search, the relaxations and the size correction", "known_error": "As it's run here, against 18 measured levels of s and p elements on a site (13 in Si or Ge), this method was 0.08 eV off on average, or 9% of the gap (36% at worst), and mostly too high, where guessing mid-gap is 32% off. That passed our mark. For impurities of all sorts it missed our pass mark in Ge, since it lacked over a fifth of the levels and it often mistook the change from one guest to another: 30 levels were 24% of the gap off on average, and mostly too high. The tests of the method as it's run here weren't blind: the calculation, and our rules for which values count, were refined after results on those cases had been seen, though nothing was fitted to them."}, "values": {"host_band_gap_eV": 0.86, "stable_charges": [4, 0, -2], "further_charges_may_be_stable": true, "transition_levels": [{"charges": "+4/0", "above_valence_band_eV": 0.35, "below_conduction_band_eV": 0.51}, {"charges": "0/-2", "above_valence_band_eV": 0.43, "below_conduction_band_eV": 0.43}]}}, "DD-RSH-CAM": {"method": {"name": "DD-RSH-CAM supercell at one k-point, with the atoms relaxed from where r²SCAN+rVV10 left them after a search in PBEsol, and also from where the other hybrid did, and corrected for its size, with r²SCAN+rVV10's changes of energy in a larger supercell of 95 atoms at four k-points", "program": "Our DFT code, after the semilocal runs in VASP 6.6.1, with our own scripts for the search, the relaxations and the size correction", "known_error": "As it's run here, against 16 measured levels of s and p elements on a site (13 in Si or Ge), this method was 0.10 eV off on average, or 10% of the gap (42% at worst), and mostly too high, where guessing mid-gap is 31% off. That passed our mark. It gave no value for 2 more. For impurities of all sorts it missed our pass mark in Ge, since it lacked over a fifth of the levels and it often mistook the change from one guest to another: 30 levels were 23% of the gap off on average, and mostly too high. The tests of the method as it's run here weren't blind: the calculation, and our rules for which values count, were refined after results on those cases had been seen, though nothing was fitted to them."}, "values": {"host_band_gap_eV": 0.7, "stable_charges": [4, 0, -2], "further_charges_may_be_stable": true, "transition_levels": [{"charges": "+4/0", "above_valence_band_eV": 0.2, "below_conduction_band_eV": 0.5}, {"charges": "0/-2", "above_valence_band_eV": 0.28, "below_conduction_band_eV": 0.41}]}}}, "formation_energy_from_the_elements_in_mid_gap": {"about": "The guest comes from its element at 0 K, and any atom that it replaces returns to its own, so no compound limits their chemical potentials. The Fermi level is in the middle of HSE06's gap, and each method has its own lowest charge there. The elements have r²SCAN's structures and magnetic orders in each method, but for weak moments and moves worth under 0.05 eV, and any change that r²SCAN found in a larger supercell is added in each. Unless it's noted otherwise, the r²SCAN and rev-vdW-DF2 values are VASP's, shifted by our DFT code's difference from it on single points in r²SCAN. The HSE06 value comes from the same code and supercells as its levels, with no dispersion forces. The rev-vdW-DF2 value comes from single points in VASP on r²SCAN's structures and spins, at each charge within 0.5 eV of the lowest in r²SCAN. HSE06's and rev-vdW-DF2's formation energies haven't been checked against measurements.", "r²SCAN+rVV10": {"program": "VASP, shifted towards our DFT code", "charge": -2, "energy_eV": 2.46}, "HSE06": {"program": "our DFT code", "charge": -2, "energy_eV": 2.43, "by_charge_with_fermi_level_at_valence_band_top_eV": {"+4": 1.02, "0": 2.43, "−2": 3.29}}, "rev-vdW-DF2": {"program": "VASP, shifted towards our DFT code", "charge": -2, "energy_eV": 2.14}, "agreement": {"on_the_sign": "they agree", "spread_eV": 0.32, "spread_as_percent_of_the_mean_size": 14}}, "explaining_quantities": {"about": "These are for the first supercell, and the charges that came out stable, except those whose energy is only an estimate. Each functional relaxes from the last one's structure, and stops once it's predicted to gain under 8 meV more (16 in r²SCAN, after its first step), so distances may be a few hundredths of an Å off its own minimum, or still the last one's. One k-point can split bonds that should be equal, by as much as 6% for a soft centre in a narrow gap, and so a splitting of that size doesn't show a real distortion. A guest's move off its site may be false too. Orbitals are Kohn–Sham ones at the supercell's one k-point, which misses the band edges, and count from that functional's own valence-band top with no correction for the cell's charge, so they aren't transition levels. The nearest atoms needn't all be bonded.", "host_band_edges_on_r²SCAN+rVV10's_structure_with_the_mean_potentials_aligned": {"r²SCAN+rVV10": {"valence_band_top_eV": 0.0, "conduction_band_bottom_eV": 0.66}, "HSE06": {"valence_band_top_eV": -0.18, "conduction_band_bottom_eV": 0.66}}, "host_static_permittivity_in_r²SCAN_principal_values": [23.5, 102.9, 102.9], "r²SCAN+rVV10": {"moments_and_shares": "within VASP's atomic spheres", "nearest_atoms_of_the_replaced_atom_Å": {"Bi": [3.05, 3.08, 3.11], "Te": [3.75, 3.81]}, "by_charge": {"+4": {"nearest_atoms_Å": {"Te": [2.64, 2.64, 2.69], "Bi": [3.28, 3.49]}, "guest_off_its_site_Å": 2.21, "largest_move_of_a_host_atom_Å": 0.32, "the_cell's_moment_μB": 0, "highest_filled_orbital": {"eV": -0.35, "percent_on_the_guest": 1}, "lowest_empty_orbital": {"eV": 0.61, "percent_on_the_guest": 5}}, "0": {"nearest_atoms_Å": {"Te": [2.65, 3.86], "Bi": [2.81, 2.87, 3.03]}, "guest_off_its_site_Å": 0.26, "largest_move_of_a_host_atom_Å": 1.07, "the_cell's_moment_μB": 0, "highest_filled_orbital": {"eV": -0.33, "percent_on_the_guest": 1}, "lowest_empty_orbital": {"eV": 0.77, "percent_on_the_guest": 9}}, "-2": {"no_atom_moved_in_this_functional": true, "nearest_atoms_Å": {"Bi": [2.81, 2.85, 2.85], "Te": [3.49, 3.61]}, "guest_off_its_site_Å": 0.2, "largest_move_of_a_host_atom_Å": 0.38, "the_cell's_moment_μB": 0, "highest_filled_orbital": {"eV": 0.03, "percent_on_the_guest": 14}, "lowest_empty_orbital": {"eV": 1.15, "percent_on_the_guest": 0}}}}, "HSE06": {"moments_and_shares": "Hirshfeld's and Voronoi's, in our DFT code", "nearest_atoms_of_the_replaced_atom_Å": {"Bi": [3.05, 3.07, 3.09]}, "by_charge": {"+4": {"nearest_atoms_Å": {"Te": [2.62, 2.62, 2.66]}, "guest_off_its_site_Å": 2.25, "largest_move_of_a_host_atom_Å": 0.34, "the_cell's_moment_μB": 0, "highest_filled_orbital": {"eV": -0.33, "percent_on_the_guest": 2}, "lowest_empty_orbital": {"eV": 0.99, "percent_on_the_guest": 7}}, "0": {"nearest_atoms_Å": {"Te": [2.65], "Bi": [2.79, 2.85, 3.01]}, "guest_off_its_site_Å": 0.26, "largest_move_of_a_host_atom_Å": 1.12, "the_cell's_moment_μB": 0, "highest_filled_orbital": {"eV": -0.31, "percent_on_the_guest": 2}, "lowest_empty_orbital": {"eV": 1.15, "percent_on_the_guest": 11}}, "-2": {"nearest_atoms_Å": {"Bi": [2.8, 2.83, 2.83]}, "guest_off_its_site_Å": 0.2, "largest_move_of_a_host_atom_Å": 0.38, "the_cell's_moment_μB": 0, "highest_filled_orbital": {"eV": 0.05, "percent_on_the_guest": 20}, "lowest_empty_orbital": {"eV": 1.44, "percent_on_the_guest": 1}}}}, "DD-RSH-CAM": {"moments_and_shares": "Hirshfeld's and Voronoi's, in our DFT code", "nearest_atoms_of_the_replaced_atom_Å": {"Bi": [3.05, 3.08, 3.11], "Te": [3.75, 3.81]}, "by_charge": {"+4": {"nearest_atoms_Å": {"Te": [2.63, 2.63, 2.68], "Bi": [3.29, 3.5]}, "guest_off_its_site_Å": 2.23, "largest_move_of_a_host_atom_Å": 0.35, "the_cell's_moment_μB": 0, "highest_filled_orbital": {"eV": -0.36, "percent_on_the_guest": 1}, "lowest_empty_orbital": {"eV": 0.75, "percent_on_the_guest": 7}}, "0": {"nearest_atoms_Å": {"Te": [2.64, 3.86], "Bi": [2.8, 2.86, 3.02]}, "guest_off_its_site_Å": 0.26, "largest_move_of_a_host_atom_Å": 1.1, "the_cell's_moment_μB": 0, "highest_filled_orbital": {"eV": -0.35, "percent_on_the_guest": 2}, "lowest_empty_orbital": {"eV": 0.93, "percent_on_the_guest": 11}}, "-2": {"no_atom_moved_in_this_functional": true, "nearest_atoms_Å": {"Bi": [2.81, 2.85, 2.85], "Te": [3.49, 3.61]}, "guest_off_its_site_Å": 0.2, "largest_move_of_a_host_atom_Å": 0.38, "the_cell's_moment_μB": 0, "highest_filled_orbital": {"eV": 0.0, "percent_on_the_guest": 19}, "lowest_empty_orbital": {"eV": 1.25, "percent_on_the_guest": 1}}}}}, "structure": {"host": {"relaxed_in": "r²SCAN+rVV10", "relaxed_by": "our DFT code", "cell": {"a": 4.395, "c": 31.38}, "sites": [["Bi", "6c", 0, 0, 0.3984], ["Te", "3a", 0, 0, 0], ["Te", "6c", 0, 0, 0.2137]], "starting_structure": "a measured one from the Crystallography Open Database"}, "defect_in_r²SCAN+rVV10": {"supercell_vectors_Å": [[-10.987, 3.806, 0.0], [-2.197, 6.344, -10.46], [-2.197, -8.881, -10.46]], "the_16_nearest_atoms_from_the_guest_by_charge_Å": {"+4": [["Te", 0.4, 2.58, 0.37], ["Te", 0.26, 0.07, -2.63], ["Te", 2.43, -1.06, 0.45], ["Bi", -1.79, 1.53, 2.29], ["Bi", 0.41, -2.53, 2.37], ["Bi", 2.64, 1.39, 2.3], ["Te", 0.34, 0.11, 4.28], ["Te", -4.15, 0.06, -2.4], ["Te", -1.99, -3.74, -2.34], ["Te", -4.04, 2.64, 0.49], ["Bi", -2.06, 1.48, -4.15], ["Te", 0.27, -4.88, 0.41], ["Te", -1.91, 3.87, -2.36], ["Bi", 0.19, -2.66, -4.14], ["Te", 2.44, -3.76, -2.39], ["Bi", 2.71, 1.44, -4.09]], "0": [["Te", 0.07, -1.61, -2.11], ["Bi", 2.12, -1.09, 1.47], ["Bi", -2.09, -1.09, 1.63], ["Bi", 0.03, 2.64, 1.48], ["Te", -2.19, 1.53, -2.79], ["Te", 2.3, 1.56, -2.82], ["Te", -2.12, -3.66, 0.07], ["Te", 2.3, -3.67, -0.02], ["Te", -4.34, 0.22, 0.01], ["Te", 4.45, 0.24, -0.02], ["Te", 0.07, -2.34, 3.83], ["Te", -2.15, 4.05, -0.03], ["Te", -2.11, 1.49, 3.8], ["Te", 2.3, 4.05, -0.02], ["Te", 2.27, 1.4, 3.83], ["Bi", -2.07, -0.99, -4.32]], "-2": [["Bi", -0.07, 2.22, 1.71], ["Bi", 1.97, -1.15, 1.71], ["Bi", -2.0, -1.14, 1.69], ["Te", 2.07, 1.15, -2.56], ["Te", -2.21, 1.17, -2.61], ["Te", 0.01, -2.59, -2.62], ["Te", -2.14, -3.78, 0.15], ["Te", -4.36, 0.05, 0.16], ["Te", 2.18, 3.79, 0.21], ["Te", 4.37, 0.04, 0.19], ["Te", 2.21, -3.78, 0.17], ["Te", -2.22, 3.79, 0.19], ["Te", 2.17, 1.25, 4.02], ["Te", -0.01, -2.57, 4.0], ["Te", -2.28, 1.2, 4.03], ["Bi", -0.05, 2.47, -4.38]]}}}, "notes": {"on all the methods": ["Charges from +4 to −2 were calculated, in a supercell of 50 atoms whose images lie 11.6 Å apart. There, at one mean-value k-point, away from Γ, VASP relaxed 157 defect structures with PBEsol, and then, with r²SCAN+rVV10, the best at each charge that the defect held. A relaxation stops, often at its first step in the second functional, once it is predicted to gain under 4 meV more in the first or 8 meV in the second (16 after its first step), and that gain is counted. One that runs out of steps may have up to 50 meV left. The size correction (after Kumagai and Oba) uses a static permittivity of 23 to 103 by axis. Of the structures in PBEsol, 68 began from random distortions on the reported site, at charges of +4, +3, +2, +1, 0, −1 and −2, and eleven of these came to no usable end. Where PBEsol left other forms near the best there, the lowest few were relaxed in r²SCAN+rVV10 too. Last, 13 in PBEsol began from the best structure of a nearby charge. That stage found no clearly lower state that is counted. Each of two sites of Te had its own search through the charges. The numbers here are for the site Te2, on which the defect costs least in r²SCAN+rVV10, to within 0.05 eV, at a charge of 0.", "The levels on the other site are only for information, and are from r²SCAN+rVV10's energies in the first supercell, counted from HSE06's valence-band top. On Te1 it costs 0.11 eV less in mid-gap, and has (+4/−2) at 0.19 eV.", "No charge more positive than +4 was calculated, though it may reach one, so a level may be missing, and the formation energy too high.", "At a charge of +4 it has moved so far that it is really an interstitial beside a vacancy.", "Only the nearest neighbours are listed, so longer bonds may be left out.", "An element's sites are numbered in the order in which the structure lists them.", "Every value leaves out spin–orbit coupling, which in r²SCAN+rVV10 narrows the host's gap by 0.60 eV (88%).", "The host was relaxed with its symmetry kept. On a coarser k-mesh that both codes took, VASP's gap with the supercell's PAW files differs from our DFT code's in HSE06 by −0.060 eV (−7.1%), and in DD-RSH-CAM by −0.023 eV (−3.4%). The conduction-band bottom is set by our DFT code's gap, so depths below it from VASP's cells would change by as much against VASP's own.", "DD-RSH-CAM's share of exact exchange comes from the electronic permittivity in r²SCAN, and wasn't made self-consistent. Fitted to the screening in the random-phase approximation on r²SCAN's bands, its inverse range is 1.16 Å⁻¹.", "Spin–orbit coupling closes the host's gap in r²SCAN, or nearly does, and may invert its bands, so that gap's change may understate how far the edges move.", "The search can still miss a lower structure. In 91 settled defects of a random sample, twelve further random starting structures at each charge that they held lowered the least energy at some Fermi level by over 0.1 eV in 11, in r²SCAN's first supercell. The median of those falls was 0.4 eV (17% of the gap), and the largest 1.9 eV. Counting unstable charges too, 27 of 424 states fell by over 0.1 eV. This record's values include no such further random structures.", "To scale any error here, 0.1 eV is 12% of this crystal's gap in HSE06. The tests and other runs of ours that the methods' notes cite mostly used earlier builds of the programs."], "on r²SCAN+rVV10": ["Aligned by the mean electrostatic potential, HSE06's valence-band top lies 0.18 eV below r²SCAN+rVV10's, and its conduction-band bottom level with r²SCAN+rVV10's, whose gap is 0.66 eV with the supercell's settings. Unless it is said below, a deep level stays put while those edges move, so its depth changes by that edge's shift.", "With r²SCAN+rVV10, VASP also relaxed the states that are stable or nearly so in a larger supercell, of 95 atoms whose images lie 15.2 Å apart, and corrected them likewise. That changed their energies by +0.03 eV at +4, −0.14 eV at +3, +0.09 eV at +2, +0.14 eV at +1, +0.17 eV at 0, −0.05 eV at −1 and +0.03 eV at −2. In that cell they and the perfect crystal were last relaxed with four k-points in place of one, which by itself changed their energies by up to 0.17 eV, except that a state with a trapped or a widely spread carrier kept one, and takes that change from a state without it. The results include those changes, while the structures and the relaxation that follows a capture are the first cell's. Any other charge takes the change of the nearest one that was repeated. Counting from the valence-band top, the first cell alone gave (+4/0) at 0.24 eV; (0/−2) at 0.44 eV.", "The level (+4/0) takes more than one electron at once (negative U), and there the charge +3 lies 0.15 eV higher, +2 lies 0.30 eV higher and +1 lies 0.48 eV higher. The level (0/−2) takes more than one electron at once (negative U), and there the charge −1 lies 0.13 eV higher.", "At a charge of −2, it has 3 Bi at 2.81 to 2.85 Å, where Te had 3 Bi at 3.06 Å. At a charge of 0, it has 1 Te at 2.65 Å and 3 Bi at 2.81 to 3.03 Å, where Te had 3 Bi at 3.06 Å, and lies 0.3 Å off the site, and one Te atom has moved 1.1 Å towards the defect's site. At a charge of +4, it has 3 Te at 2.64 to 2.69 Å, where Te had 3 Bi at 3.06 Å (of which 3 Bi are now 3.28 to 5.54 Å away), and lies 2.2 Å off the site.", "At a charge of +2 it or the atoms near it can rearrange, but the best such structure that was found misses being stable by 0.30 eV where it comes nearest: it has 3 Te at 2.66 to 2.88 Å, where Te had 3 Bi at 3.06 Å (of which 3 Bi are now 3.55 to 4.31 Å away), and lies 1.4 Å off the site.", "At a charge of +4 the defect can capture an electron from the conduction-band bottom, which frees 0.42 eV. The atoms then move, by 4.2 amu^½ Å in mass-weighted distance, and give 0.12 eV to phonons. By the forces that set off that motion, the phonons' mean energy is 10 meV. Any error in HSE06's gap passes into these energies. This capture is at the level (+4/+3), 0.42 eV above the valence-band top and 0.42 eV below the conduction-band bottom. That isn't among the levels above, since the state at a charge of +3 misses being stable by 0.15 eV where it comes nearest. In that state, with one unpaired electron and 45% of the atoms' spin on four Bi, it has 3 Te at 2.67 Å, where Te had 3 Bi at 3.06 Å (of which 3 Bi are now 3.28 to 5.36 Å away), and lies 2.2 Å off the site. In our tests of an earlier version of this method in GaN, emission peaks were 0.15 to 0.9 eV too low, or 4 to 26% of its gap. In r²SCAN+rVV10 a larger supercell with four k-points makes the relaxation energy 125% higher. Neither cell's value is known to be right. This capture's own is the first cell's, so it and the distance, Huang–Rhys factor, barrier and emission that go with it can't be trusted. The zero-phonon line doesn't depend on it.", "That near the valence-band top, and at so high a charge, (+4/0) may not lie in the gap at all, given the error of the correction for the cell's size.", "The chemical potentials rest on energies at 0 K in r²SCAN+rVV10, by our DFT code, of the elements, the host and any competing phases, each relaxed within its symmetry and searched for lower magnetic states in small cells. Those phases were picked from lists of known and predicted crystals by earlier calculations and learned potentials' estimates, so one may have been missed. Unmeasured cells that seem to be only the host with a little of the guest weren't counted.", "The potentials depend on a compound of which our lists have no measured structure. If it isn't really so stable, the defect would usually cost less."], "on HSE06": ["Our DFT code then relaxed the perfect cell and seven of the defect's structures in HSE06, on the same lattice but without dispersion forces. The perfect cell's atoms moved by up to 0.03 Å, which gained 0.03 eV, and the defect's structures were given the same moves beforehand. The valence-band top and the gap of 0.86 eV are HSE06's by our DFT code for the crystal's own cell, whose atoms were relaxed likewise, but on a k-mesh and with its symmetry kept. That widened the gap by 0.02 eV.", "At each structure's end our DFT code searched for a lower electronic state, with the net spin free. The atoms were held in that search, so it can miss a state that is lower only once they have moved. For the states that count it found none more than 0.03 eV lower.", "With r²SCAN+rVV10, VASP also relaxed the states that are stable or nearly so in a larger supercell, of 95 atoms whose images lie 15.2 Å apart, and corrected them likewise. That changed their energies by +0.03 eV at +4, −0.14 eV at +3, +0.09 eV at +2, +0.14 eV at +1, +0.17 eV at 0, −0.05 eV at −1 and +0.03 eV at −2. In that cell they and the perfect crystal were last relaxed with four k-points in place of one, which by itself changed their energies by up to 0.17 eV, except that a state with a trapped or a widely spread carrier kept one, and takes that change from a state without it. HSE06 wasn't run in that cell, and its energies at those charges are given the same changes. Any other charge takes the change of the nearest one that was repeated.", "As the Fermi level rises through the gap, the defect's charge goes from +4 to 0, then −2. (+4/0) lies 0.35 eV above the valence-band top and 0.51 eV below the conduction-band bottom. It takes more than one electron at once (negative U), and there the charge +3 lies 0.18 eV higher, +2 lies 0.39 eV higher and +1 lies 0.33 eV higher. (0/−2) lies 0.43 eV above the valence-band top and 0.43 eV below the conduction-band bottom. It takes more than one electron at once, but there the charge −1 lies 0.04 eV higher, so near that a negative U isn't shown.", "Counting from the valence-band top, the study from r²SCAN+rVV10's energies, in HSE06's gap of 0.84 eV on r²SCAN's structure, has (+4/0) at 0.27 eV; (0/−2) at 0.37 eV.", "At a charge of −2, it has 3 Bi at 2.80 to 2.83 Å, where Te had 3 Bi at 3.05 Å. At a charge of 0, it has 1 Te at 2.65 Å and 3 Bi at 2.79 to 3.01 Å, where Te had 3 Bi at 3.05 Å, and lies 0.3 Å off the site, and one Te atom has moved 1.1 Å towards the defect's site. At a charge of +4, it has 3 Te at 2.62 to 2.66 Å, where Te had 3 Bi at 3.05 Å (of which 3 Bi are now 3.32 to 5.58 Å away), and lies 2.2 Å off the site.", "At a charge of +2 it can rearrange, but the best such structure that was found misses being stable by 0.39 eV where it comes nearest: it has 3 Te at 2.65 to 2.92 Å, where Te had 3 Bi at 3.05 Å (of which 3 Bi are now 3.54 to 4.36 Å away), and lies 1.4 Å off the site.", "The defect's own relaxation in HSE06 gained 0.05 eV at +4, 0.05 eV at +3, 0.04 eV at +2, 0.09 eV at +1, 0.03 eV at 0, 0.01 eV at −1 and 0.01 eV at −2.", "The following capture's numbers are only for information, and aren't settled, since one of its two states isn't counted as stable. At a charge of −1 the defect can capture a hole from the valence-band top, which frees 0.47 eV. The atoms then move, by 15.2 amu^½ Å in mass-weighted distance, and give 0.70 eV to phonons, which is more than that, so it gives off no light. Of that relaxation, 0.03 eV is the correction for the cell's size, mostly for the ions' polarisation beyond it. The motion and its forces are only those within the cell. By the forces that set off that motion, the phonons' mean energy is 3 meV, and so the Huang–Rhys factor is 241. The two states' parabolas cross 0.02 eV up, which is the classical barrier to capture without light. Any error in HSE06's gap passes into these energies. This capture is at the level (0/−1), 0.47 eV above the valence-band top and 0.39 eV below the conduction-band bottom. That isn't among the levels above, since the state at a charge of −1 misses being stable by 0.04 eV where it comes nearest. In that state, with one unpaired electron and 36% of the atoms' spin on one Si, it has 3 Bi at 2.81 Å, where Te had 3 Bi at 3.05 Å."], "on DD-RSH-CAM": ["Our DFT code then relaxed the perfect cell and eight of the defect's structures in DD-RSH-CAM, on the same lattice but without dispersion forces. The perfect cell's atoms hardly moved. The valence-band top and the gap of 0.70 eV are DD-RSH-CAM's by our DFT code for the crystal's own cell, whose atoms were relaxed likewise, but on a k-mesh and with its symmetry kept. That hardly changed the gap. DD-RSH-CAM's share of exact exchange falls from 100% at short range to 4% at long range, which is the inverse of the crystal's electronic permittivity, and is half way between at 0.4 Å.", "At each structure's end our DFT code searched for a lower electronic state, with the net spin free. The atoms were held in that search, so it can miss a state that is lower only once they have moved. For the states that count it found none more than 0.03 eV lower.", "At a charge of +1 the defect was also relaxed from the structure and spin that it has in HSE06, which gave the state that counts, whose gain on relaxing is from there.", "With r²SCAN+rVV10, VASP also relaxed the states that are stable or nearly so in a larger supercell, of 95 atoms whose images lie 15.2 Å apart, and corrected them likewise. That changed their energies by +0.03 eV at +4, −0.14 eV at +3, +0.09 eV at +2, +0.14 eV at +1, +0.17 eV at 0, −0.05 eV at −1 and +0.03 eV at −2. In that cell they and the perfect crystal were last relaxed with four k-points in place of one, which by itself changed their energies by up to 0.17 eV, except that a state with a trapped or a widely spread carrier kept one, and takes that change from a state without it. DD-RSH-CAM wasn't run in that cell, and its energies at those charges are given the same changes. Any other charge takes the change of the nearest one that was repeated.", "As the Fermi level rises through the gap, the defect's charge goes from +4 to 0, then −2. (+4/0) lies 0.20 eV above the valence-band top and 0.50 eV below the conduction-band bottom. It takes more than one electron at once (negative U), and there the charge +3 lies 0.13 eV higher, +2 lies 0.28 eV higher and +1 lies 0.32 eV higher. (0/−2) lies 0.28 eV above the valence-band top and 0.41 eV below the conduction-band bottom. It takes more than one electron at once, but there the charge −1 lies 0.01 eV higher, so near that a negative U isn't shown.", "Counting from the valence-band top, the study from r²SCAN+rVV10's energies, in HSE06's gap of 0.8 eV, has (+4/0) at 0.27 eV; (0/−2) at 0.37 eV. That puts (+4/0) 0.57 eV and (0/−2) 0.47 eV below HSE06's conduction-band bottom.", "At a charge of −2, it has 3 Bi at 2.81 to 2.85 Å, where Te had 3 Bi at 3.06 Å. At a charge of 0, it has 1 Te at 2.64 Å and 3 Bi at 2.80 to 3.02 Å, where Te had 3 Bi at 3.06 Å, and lies 0.3 Å off the site, and one Te atom has moved 1.1 Å towards the defect's site. At a charge of +4, it has 3 Te at 2.63 to 2.68 Å, where Te had 3 Bi at 3.06 Å (of which 3 Bi are now 3.29 to 5.58 Å away), and lies 2.2 Å off the site.", "At a charge of +2 it can rearrange, but the best such structure that was found misses being stable by 0.28 eV where it comes nearest: it has 3 Te at 2.65 to 2.88 Å, where Te had 3 Bi at 3.06 Å (of which 3 Bi are now 3.54 to 4.33 Å away), and lies 1.4 Å off the site.", "The defect's own relaxation in DD-RSH-CAM gained 0.02 eV at +4, 0.02 eV at +3, 0.01 eV at +2, 0.03 eV at +1, 0.01 eV at 0, 0.00 eV at −1 and 0.00 eV at −2.", "The following capture's numbers are only for information, and aren't settled, since one of its two states isn't counted as stable. At a charge of +4 the defect can capture an electron from the conduction-band bottom, which frees 0.37 eV. The atoms then move, by 4.3 amu^½ Å in mass-weighted distance, and give 0.11 eV to phonons, so the emission peaks at 0.26 eV. By the forces that set off that motion, the phonons' mean energy is 11 meV, and so the Huang–Rhys factor is 10.0. That makes the band 0.08 eV wide at half its height in the cold, and 0.18 eV at 300 K. The two states' parabolas cross 0.15 eV up, which is the classical barrier to capture without light. Any error in DD-RSH-CAM's gap passes into these energies. This capture is at the level (+4/+3), 0.32 eV above the valence-band top and 0.37 eV below the conduction-band bottom. That isn't among the levels above, since the state at a charge of +3 misses being stable by 0.13 eV where it comes nearest. In that state, with one unpaired electron and 49% of the atoms' spin on four Bi, one Si and one Te, it has 3 Te at 2.66 Å, where Te had 3 Bi at 3.06 Å (of which 3 Bi are now 3.29 to 5.38 Å away), and lies 2.2 Å off the site.", "That near the valence-band top, and at so high a charge, (+4/0) may not lie in the gap at all, given the error of the correction for the cell's size."]}, "run_times": ["HSE06 single point, with a search for lower states, in our DFT code, 2 runs (50 atoms): 107 to 195 s each on 8 vCPUs (AMD EPYC).", "HSE06 relaxation, with a search for lower states, in our DFT code (50 atoms): 16 s on one H200.", "HSE06 band edges of the host in our DFT code, 2 runs (5 atoms): 8 to 13 s each on 16 vCPUs (AMD EPYC, Intel Xeon).", "HSE06 relaxation of the host's own cell in our DFT code (5 atoms): 56 s on 8 vCPUs (Intel Xeon).", "HSE06 relaxation, with a search for lower states, in our DFT code, 7 runs (50 atoms): 243 to 2,006 s each on 8 vCPUs (AMD EPYC, Intel Xeon).", "DD-RSH-CAM single point, with a search for lower states, in our DFT code, 2 runs (50 atoms): 228 to 429 s each on 8 vCPUs (AMD EPYC, Intel Xeon).", "DD-RSH-CAM relaxation, with a search for lower states, in our DFT code, 9 runs (50 atoms): 136 to 1,550 s each on 8 vCPUs (AMD EPYC, Intel Xeon).", "DD-RSH-CAM band edges of the host in our DFT code (5 atoms): 8 s on 16 vCPUs (AMD EPYC).", "DD-RSH-CAM relaxation of the host's own cell in our DFT code (5 atoms): 15 s on 8 vCPUs (AMD EPYC).", "HSE06 single point of a reference in our DFT code, 2 runs (2 to 3 atoms): 7 to 22 s each on 8 vCPUs (AMD EPYC).", "r²SCAN+rVV10 single point, with a search for lower states, in our DFT code, 4 runs (50 atoms): 39 to 64 s each on 8 vCPUs (AMD EPYC).", "r²SCAN+rVV10 single point of a reference in our DFT code, 2 runs (2 to 3 atoms): 5 to 7 s each on 8 vCPUs (AMD EPYC, Intel Xeon)."]}